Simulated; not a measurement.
{"formula": "Sr3AlHO4", "space_group": "I4/mcm", "property": "lattice thermal conductivity", "of": {"temperature_K": 300}, "method": {"name": "the phonons' Boltzmann equation with three-phonon, four-phonon and isotope scattering, and wave-like tunnelling between branches, on forces from r²SCAN", "program": "The DFT code, phono3py 4.13 and FourPhonon 1.3, with our own scripts for the force constants", "known_error": "In our test of r²SCAN near 300 K on 44 crystals that are bonded in three dimensions, it lay typically 13% above single crystals' measured values and 50% above polycrystals', and one in ten was off by a factor of 2. None of those was a metal or a magnet, or held hydrogen."}, "notes": ["The crystal is taken as perfectly ordered, and any mixing of its elements on one kind of site, as in a solid solution, would usually lower the conductivity, and greatly if their masses differ widely.", "The conductivity is a mean over directions, for the perfect lattice as it is at 0 K, whether or not that survives to this temperature.", "The force constants were fitted to the forces in 66 randomly displaced supercells, with Born charges found by perturbation theory with r²SCAN.", "The strongest bonds set the cubic forces' share, which says little of a loosely held atom.", "The carriers' medians are weighted by the heat that each mode carries, and that of the free path needn't be the product of the other two. These medians follow whichever modes still carry the heat, so more scattering can raise them.", "Branches are counted from the lowest at each wavevector.", "The phonons' mesh has 490 wavevectors, and a listed mode's share of the heat is that of all its equivalent wavevectors together. The modes nearest Γ also stand for the longer waves that the mesh misses, so their shares, and those of the lowest frequencies, depend on the mesh. The four-phonon rates are sampled at random, so the lifetime and share of a mode that is scattered mostly that way can be far off.", "Tunnelling between branches is in the conductivity, and is left out of the shares of the heat and of the medians.", "Hydrogen's zero-point motion is large, and its effect on the force constants is left out. In our test, r²SCAN gave LiH 1.5 times its measured conductivity, and NaH 3 times a pressed pellet's.", "An element's sites are numbered in the order in which the structure lists them.", "Wavevectors q are in the reciprocal axes of the conventional cell.", "The remaining notes are on the crystal's structure and ground state.", "The gap in r²SCAN is typically 20 to 30% too narrow, by our tests."], "structure": {"cell": {"a": 6.735, "c": 11.178}, "sites": [["Sr", "4a", 0, 0, 0.25], ["Sr", "8h", 0.1681, 0.6681, 0], ["Al", "4b", 0, 0.5, 0.25], ["O", "16l", 0.1428, 0.6428, 0.3518], ["H", "4c", 0, 0, 0]], "relaxed_in": "r²SCAN", "starting_structure": "a calculated one from the Open Quantum Materials Database"}, "values": {"conductivity_W_per_m_K": 2.1, "conductivity_by_axis_W_per_m_K": {"a": 2.0, "b": 2.0, "c": 2.2}, "isotopically_pure_conductivity_W_per_m_K": 2.1, "conductivity_in_100_nm_grains_W_per_m_K": 1.8, "conductivity_by_axis_within_one_100_nm_grain_W_per_m_K": {"a": 1.8, "b": 1.8, "c": 1.9}, "frequency_below_which_heat_is_carried_in_100_nm_grains_cm-1": {"50%": 115, "90%": 414}, "percent_of_heat_by_the_lowest_three_branches_in_100_nm_grains": 42, "lattice_thermal_diffusivity_mm2_per_s": 0.93, "isochoric_heat_capacity_MJ_per_m3_K": 2.22, "heat_carriers": {"median_free_path_nm": 4.0, "median_speed_km_per_s": 2.7, "median_lifetime_ps": 2.1, "percent_of_heat_capacity_that_carries_half_the_heat": 2.0}, "frequency_below_which_heat_is_carried_cm-1": {"50%": 78, "90%": 393}, "percent_of_heat_by_frequency_cm-1": {"0 to 50": 33, "50 to 100": 20, "100 to 150": 13, "150 to 200": 8, "200 to 250": 8, "250 to 300": 4, "300 to 350": 2, "350 to 400": 2, "400 to 450": 4, "450 to 500": 2, "over 500": 4}, "percent_of_heat_by_branch": {"1": 18, "2": 19, "3": 14, "4": 0, "5": 2, "6": 1, "7 to 54": 46}, "modes_that_carry_the_most_heat": [{"branch": 3, "at": "q = (0, 0, 1/5)", "equivalent_wavevectors": 2, "frequency_cm-1": 40, "speed_km_per_s": 6.5, "lifetime_ps": 19, "percent_of_heat": 5.0}, {"branch": 1, "at": "q = (1/7, 0, 0)", "equivalent_wavevectors": 4, "frequency_cm-1": 25, "speed_km_per_s": 3.5, "lifetime_ps": 21, "percent_of_heat": 4.0}, {"branch": 2, "at": "q = (1/7, 0, 1/5)", "equivalent_wavevectors": 8, "frequency_cm-1": 34, "speed_km_per_s": 3.5, "lifetime_ps": 11, "percent_of_heat": 3.2}, {"branch": 3, "at": "q = (1/7, 0, 0)", "equivalent_wavevectors": 4, "frequency_cm-1": 39, "speed_km_per_s": 5.3, "lifetime_ps": 7.4, "percent_of_heat": 3.2}, {"branch": 1, "at": "q = (1/7, 0, 1/5)", "equivalent_wavevectors": 8, "frequency_cm-1": 31, "speed_km_per_s": 3.2, "lifetime_ps": 12, "percent_of_heat": 3.0}, {"branch": 2, "at": "q = (1/7, 0, 0)", "equivalent_wavevectors": 4, "frequency_cm-1": 27, "speed_km_per_s": 3.7, "lifetime_ps": 14, "percent_of_heat": 3.0}, {"branch": 3, "at": "q = (1/7, 0, 1/5)", "equivalent_wavevectors": 8, "frequency_cm-1": 56, "speed_km_per_s": 5.6, "lifetime_ps": 3.0, "percent_of_heat": 2.4}, {"branch": 2, "at": "q = (1/7, 1/7, 1/5)", "equivalent_wavevectors": 8, "frequency_cm-1": 41, "speed_km_per_s": 3.2, "lifetime_ps": 9.2, "percent_of_heat": 2.2}], "heat_capacity_weighted_anharmonic_linewidth_percent_of_frequency": 4.0, "cubic_forces_at_classical_thermal_displacements_percent_of_harmonic": 15, "four_phonon_percent_of_heat_carrying_phonons_scattering": 24, "tunnelling_percent_of_conductivity": 19}, "ground_state": {"method": "r²SCAN", "program": "dft", "energy_above_hull_meV_per_atom": 0, "magnetic_order": "none"}, "notes_on_the_results": {"notes": ["The conductivity would be 31% higher without four-phonon scattering, and unchanged in the relaxation-time approximation.", "Our own correction for the longest sound waves, which phono3py's mesh samples poorly, gives 10% of the conductivity.", "The grains' walls are taken to scatter every phonon. The conductivity in grains includes 0.40 W/(m K) of tunnelling, which was calculated again with the walls' scattering added to the modes' widths. The values by axis within one grain include tunnelling.", "Tunnelling isn't calculated again for the mean values without four-phonon scattering and with one isotope of each element, but is held at 0.40 W/(m K).", "By the fitted force constants, the lowest optical mode at Γ is 75 cm⁻¹, with 83% of its kinetic energy on Sr (79% on Sr1) and 17% on O; and the lowest mode of the waves that double the cell, at the zone-boundary point q = (0, 0, 1), is 65 cm⁻¹, with 54% of its kinetic energy on O and 44% on Sr (44% on Sr1). A mode can be low because its atoms are heavy, so these shares needn't show which atom is held most loosely.", "A separate calculation of its harmonic spectrum, by frozen waves, found no imaginary mode at its own wavevectors."]}, "run_times": {"this_property": ["Drawing of randomly displaced supercells: 1 s on 4 vCPUs (Intel Xeon).", "r²SCAN single point, 32 runs: from 7 s (72 atoms, 4 k-points) to 25 s (90 atoms, 9 k-points) on 16 vCPUs, summing to 6.7 min.", "r²SCAN single point, 38 runs: from 15 s (72 atoms, 2 k-points) to 26 s (90 atoms, 2 k-points) on 4 vCPUs (AMD EPYC), summing to 12 min.", "r²SCAN DFPT permittivity and Born charges with their ground state (18 atoms, 32 k-points, further k-points of its own for the field's response): 13 s on 16 vCPUs (Intel Xeon).", "phono3py and FourPhonon, phonon Boltzmann transport with three-phonon scattering and randomly sampled four-phonon processes, after a fit of force constants to given forces (18 atoms, 490 three-phonon q-points): 4.8 min on 16 vCPUs (Intel Xeon).", "Together these used 3.9 vCPU-hours."]}}